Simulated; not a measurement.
{"formula": "C15H11FN2O3S", "space_group": "P-1", "property": "spin–orbit splittings at the band edges", "method": {"name": "r²SCAN with spin–orbit coupling", "program": "dft", "known_error": "In our tests on 11 semiconductors with no atom heavier than tellurium, r²SCAN's split-off energies were typically 5% under the measured ones (in Carrier and Wei, arXiv:cond-mat/0403409), while its gaps are usually too narrow, and its spin splittings have had only one test against measurement (Sakano et al., arXiv:1205.3005)."}, "notes": ["The bands, and so the gap, were made self-consistent with spin–orbit coupling, with no atom moved.", "The crystal has an inversion, which with time reversal keeps every level twofold, so no band's spins are split.", "Coordinates of k are in the reciprocal axes of the conventional cell.", "The remaining notes are on the crystal's structure and ground state.", "In a crystal of molecules, the gap in r²SCAN+rVV10 was typically 35 to 45% narrower than by G₀W₀ in our tests."], "values": {"r²SCAN_gap_without_the_coupling_eV": 2.73, "r²SCAN_gap_with_the_coupling_eV": 2.73, "valence_top_at": "zone-boundary point k = (0.5, 0, 0)", "conduction_bottom_at": "near k = (0.02, −0.24, 0.15)", "valence_spin_splitting_meV": 0, "valence_spin_splitting_coefficient_α_eV_Å": 0, "conduction_spin_splitting_meV": 0, "conduction_spin_splitting_coefficient_α_eV_Å": 0}, "structure": {"cell": {"a": 7.589, "b": 8.01, "c": 11.313, "alpha": 86.56, "beta": 77.49, "gamma": 79.48}, "sites": [["C", "2i", 0.0005, 0.1601, 0.3585], ["C", "2i", 0.0698, 0.8605, 0.2991], ["C", "2i", 0.0932, 0.1228, 0.7387], ["C", "2i", 0.1198, 0.9995, 0.3458], ["C", "2i", 0.1656, 0.8294, 0.6812], ["C", "2i", 0.1972, 0.2792, 0.4436], ["C", "2i", 0.2119, 0.9657, 0.7286], ["C", "2i", 0.2888, 0.9879, 0.383], ["C", "2i", 0.2945, 0.3049, 0.1011], ["C", "2i", 0.3283, 0.1254, 0.4296], ["C", "2i", 0.323, 0.72, 0.9663], ["C", "2i", 0.397, 0.2187, -0.0006], ["C", "2i", 0.3863, 0.3804, 0.1707], ["C", "2i", 0.4239, 0.6331, 0.8634], ["C", "2i", 0.4145, 0.7956, 0.0361], ["H", "2i", 0.132, 0.23, 0.774], ["H", "2i", 0.1388, 0.5154, 0.5225], ["H", "2i", 0.1619, 0.7391, 0.2949], ["H", "2i", 0.1469, 0.316, 0.1233], ["H", "2i", 0.1757, 0.7272, 0.9917], ["H", "2i", 0.3423, 0.9515, 0.7555], ["H", "2i", 0.3475, 0.3936, 0.5306], ["H", "2i", 0.3116, 0.4506, 0.2502], ["H", "2i", 0.342, 0.8643, 0.1168], ["H", "2i", 0.3845, 0.8683, 0.3723], ["H", "2i", 0.4569, 0.1223, 0.4573], ["O", "2i", 0.1311, 0.5261, 0.8374], ["O", "2i", 0.2944, 0.6782, 0.661], ["O", "2i", 0.4319, 0.3985, 0.7111], ["N", "2i", 0.0389, 0.296, 0.4078], ["N", "2i", 0.2388, 0.4141, 0.4906], ["S", "2i", 0.3112, 0.5418, 0.7712], ["F", "2i", 0.3085, 0.1468, 0.9311]], "relaxed_in": "r²SCAN+rVV10", "starting_structure": "a measured one from the Crystallography Open Database"}, "ground_state": {"method": "r²SCAN+rVV10", "program": "dft", "energy_above_hull_meV_per_atom": 273, "magnetic_order": "none"}, "notes_on_the_results": {"notes": ["Without the coupling, neither edge is a threefold level that lies clear of the other bands, so no split-off energy is given.", "The remaining notes are on the crystal's structure and ground state.", "Its volume ends 7% smaller than in the measured structure from which it began. The calculation leaves out thermal and zero-point expansion."]}, "run_times": {"this_property": ["r²SCAN single point, 2 runs (66 atoms): 22 s (18 k-points) and 68 s (75 k-points) on 16 vCPUs (Intel Xeon).", "r²SCAN single point with band energies, 2 runs (66 atoms, 18 k-points): 31 s (bands at 60 k-points) and 59 s (bands at 96 k-points) on 16 vCPUs (Intel Xeon).", "r²SCAN+SOC single point with band energies (66 atoms, 18 k-points, with a search for the band edges over many further k-points): 80 s on 16 vCPUs (Intel Xeon).", "Together these used 69 vCPU-minutes."]}}